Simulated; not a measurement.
{"formula": "DyCuSb2", "space_group": "P4/nmm", "property": "surface energy and work function", "of": {"face": "(0 0 1)", "terminations": ["2 Sb, with Dy at 2.49 Å beneath it as cut", "Dy, with Sb at 0.93 Å beneath it as cut"]}, "method": {"name": "r²SCAN on a slab", "program": "our DFT code", "known_error": "In our r²SCAN tests, work functions were 0.2 eV too low on average and up to 0.7 (37 faces of 16 crystals), and five elements' mean surface energies within 21% of measurement; compounds' are untested."}, "notes": ["The surface stress is rough: in our test on one face of a metal, it went from 0.8 to 1.9 N/m with the mesh and the thickness.", "The cut breaks 22.1 Dy–Sb (3.27 Å) bonds per nm², for the two new faces together.", "The slab's two sides differ, so its energy and stress are their means, and any pair of numbers is in the order of the terminations.", "The slab is bare and stoichiometric. A learned potential (PET-OMat) chose its cut and starting positions, from which r²SCAN relaxed it, with its middle held. A reconstruction may have been missed, and no other thickness was tried.", "The values leave out spin–orbit coupling.", "The remaining notes are on the crystal's structure and ground state.", "Dy is calculated as trivalent, with its 4f electrons held in the core, so their moment and levels are left out. Its PAW file is pslibrary's, regenerated with an added f projector that was set by agreement with VASP.", "The ground state's values with spin–orbit coupling are our DFT code's without it, plus the changes that VASP finds in r²SCAN, since our DFT code can't add it with our PAW files that hold 4f electrons in the core."], "caution": "Some of these results are doubtful; see the notes after them.", "structure": {"origin_choice": 2, "cell": {"a": 4.251, "c": 10.029}, "sites": [["Dy", "2c", 0.25, 0.25, 0.2518], ["Cu", "2a", 0.75, 0.25, 0], ["Sb", "2b", 0.75, 0.25, 0.5], ["Sb", "2c", 0.25, 0.25, 0.8415]], "relaxed_in": "r²SCAN", "starting_structure": "a calculated one from the Materials Project", "slab": {"atoms": 16, "thickness_A": 20.1, "surface_cell": {"a": 4.25, "b": 4.25, "gamma": 90.0}}}, "values": {"mean_surface_energy_J_per_m2": 0.94, "work_function_eV": [5.1, 2.82], "mean_tensile_surface_stress_averaged_over_directions_N_per_m": -0.1, "outer_atoms_move_out_from_slab_middle_A": [{"Sb": 0.03}, {"Dy": -0.47}]}, "ground_state": {"method": "r²SCAN", "program": "our DFT code", "energy_above_hull_meV_per_atom": 0, "magnetic_order_without_4f_moments": "none"}, "notes_on_the_results": {"notes": ["The crystal itself has a stress across the face that comes to 0.4 N/m, so the surface stress may be off by about as much.", "Another cut of this face gives 0.7 J/m²."]}, "run_times": {"this_property": ["The learned potential PET-OMat, first guess at the structure, which DFT may not use (8 atoms): 8 s on 4 vCPUs (AMD EPYC).", "The learned potential PET-OMat, screening and relaxations of candidate slabs, 4 runs (at most 112 atoms): from 30 s (1 face) to 2.5 min (12 faces) on 16 vCPUs (AMD EPYC), summing to 4.7 min.", "Our DFT code, r²SCAN relaxation in a fixed cell, 4 runs (cell with vacuum): from 20 s (16 atoms, 81 k-points, 4 steps) to 61 s (32 atoms, 45 k-points, 6 steps) on 16 vCPUs (AMD EPYC), summing to 3.2 min.", "Our DFT code, r²SCAN single point, 5 runs: from 16 s (16 atoms, 169 k-points, cell with vacuum) to 50 s (32 atoms, 91 k-points, cell with vacuum) on 16 vCPUs (AMD EPYC), summing to 2.7 min.", "Our DFT code, r²SCAN single point, 3 runs (8 atoms): from 27 s (1,183 k-points) to 75 s (1,105 k-points) on 4 vCPUs (AMD EPYC), summing to 2.7 min.", "Together these used 3.0 vCPU-hours.", "These runs were for 4 cuts of its faces together."]}}